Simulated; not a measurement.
{"formula": "SrNi2(PO4)2·2H2O", "space_group": "C2/m", "property": "surface energy and band edges", "of": {"face": "(1 0 0)", "termination": "half a plane of Ni2H2, with 2 O at 0.37 Å beneath it as cut"}, "method": {"name": "r²SCAN+U (U = 2.4 eV on Ni) on a slab", "program": "dft"}, "notes": ["The cut leaves half of one plane on each side, and a face that ends in a whole plane can have very different values.", "The cut breaks 13.5 Ni–O (2.04 to 2.08 Å), 9.0 Sr–O (2.64 to 2.80 Å) and 4.5 H–O (1.03 Å) bonds per nm², for the two new faces together.", "With a U, the d or f electrons at a face may have several states, and no other was sought.", "The slab is bare and stoichiometric. A learned potential (PET-OMat) chose its cut and starting positions, from which r²SCAN+U relaxed it, with its middle held.", "The remaining notes are on the crystal's structure and ground state.", "In our tests on oxides of divalent Mn or Ni, the gap in r²SCAN with a U was mostly too narrow, by up to 1.8 eV.", "r²SCAN+U can choose the wrong magnetic order, or give one to a crystal that really has none."], "caution": "Some of these results are doubtful; see the notes after them.", "values": {"surface_energy_J_per_m2": null, "ionisation_energy_eV": null, "electron_affinity_eV": null}, "structure": {"cell": {"a": 8.923, "b": 6.009, "c": 7.401, "beta": 114.22}, "sites": [["Sr", "2a", 0, 0, 0], ["Ni", "4f", 0.25, 0.25, 0.5], ["H", "4i", 0.0753, 0, 0.6351], ["H", "4i", 0.2544, 0, 0.7907], ["P", "4i", 0.4127, 0, 0.2227], ["O", "4i", 0.1852, 0, 0.6393], ["O", "4i", 0.2969, 0, 0.0036], ["O", "4i", 0.2978, 0, 0.3367], ["O", "8j", 0.0203, 0.2879, 0.2747]], "relaxed_in": "r²SCAN+U (U = 2.4 eV on Ni)", "starting_structure": "a measured one from the Crystallography Open Database", "slab": {"atoms": 114, "thickness_A": 24.4, "surface_cell": {"a": 6.01, "b": 7.4, "gamma": 90.0}}}, "ground_state": {"method": "r²SCAN+U", "program": "dft", "energy_above_hull_meV_per_atom": 0, "magnetic_order": "antiferromagnetic"}, "notes_on_the_results": {"notes": ["More than 3.5 Å below the face, neighbouring atoms move 0.6 Å against each other as the slab relaxes, so it may no longer be a piece of this crystal. So its figures are unreliable, and none is given as a value."], "on_the_method": {"known_error": "None applies, since it gives no value."}}, "run_times": {"this_property": ["The learned potential PET-OMat, first guess at the structure, which DFT may not use (38 atoms): 13 s on 4 vCPUs (AMD EPYC).", "The learned potential PET-OMat, screening and relaxations of candidate slabs, 5 runs: from 13 s (at most 96 atoms) to 18 min (at most 200 atoms, 8 faces) on 16 vCPUs, summing to 37 min.", "r²SCAN+U relaxation in a fixed cell, 6 runs (spin-polarised, cell with vacuum): from 80 s (76 atoms, 6 k-points, 6 steps) to 9.3 min (114 atoms, 6 k-points, 16 steps) on 16 vCPUs, summing to 31 min.", "r²SCAN+U single point, 11 runs (spin-polarised): from 9 s (38 atoms, 48 k-points) to 3.4 min (190 atoms, 8 k-points, cell with vacuum) on 16 vCPUs, summing to 14 min.", "r²SCAN+U single point with band energies, 5 runs (spin-polarised): from 11 s (38 atoms, 20 k-points, bands at 1 k-point) to 6.5 min (190 atoms, 8 k-points, bands at 14 k-points, cell with vacuum) on 16 vCPUs, summing to 16 min.", "HSE06 single point with band energies (38 atoms, 20 k-points, bands at 2 k-points, spin-polarised): 89 s on 16 vCPUs (Intel Xeon).", "HSE06 single point, 2 runs (spin-polarised, cell with vacuum): 5.2 min (76 atoms, 4 k-points) and 6.7 min (114 atoms, 2 k-points) on 16 vCPUs (Intel Xeon).", "Together these used 30 vCPU-hours.", "These runs were for 3 cuts of its faces together."]}}